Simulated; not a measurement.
{"formula": "MgSnMoO6", "space_group": "P4_2nm", "property": "electric field gradients and quadrupole couplings", "method": {"name": "r²SCAN", "program": "dft", "known_error": "In our tests on 74 crystals, 83 quadrupole couplings of various elements lay typically 10% from the measured ones, and within 25% four times in five, though small ones can be far off."}, "notes": ["The gradients are for atoms at rest. Vzz is the tensor's principal value of largest size. A coupling is the size of eQVzz/h, for the isotope's tabulated quadrupole moment Q (Stone, IAEA, INDC(NDS)-0833, 2021). A site's number counts its element's sites in the structure's order.", "Spin–orbit coupling is left out, which can move the gradients at and beside Sn. In our tests it moved some heavy elements' by next to nothing, and Bi's in Bi₂Se₃ by over half.", "The remaining notes are on the crystal's structure and ground state.", "The gap in r²SCAN is typically 20 to 30% too narrow, by our tests."], "caution": "Some of these results are doubtful; see the notes after them.", "structure": {"cell": {"a": 4.719, "c": 9.175}, "sites": [["Mg", "2a", 0, 0, 0], ["Sn", "2a", 0, 0, 0.3296], ["Mo", "2a", 0, 0, 0.6678], ["O", "4c", 0.1892, 0.1892, 0.508], ["O", "4c", 0.1936, 0.1936, 0.8175], ["O", "4c", 0.2102, 0.2102, 0.1674]], "relaxed_in": "r²SCAN", "starting_structure": "a calculated one from the Alexandria database"}, "values": {"sites": {"Mg": {"Vzz_1e21_V_per_m2": -0.55, "asymmetry": 0.47, "Vzz_axis": "at right angles to c (towards a neighbouring O)", "isotope": "25Mg", "quadrupole_coupling_size_MHz": 2.65, "highest_NQR_line_MHz": 0.764}, "Sn": {"Vzz_1e21_V_per_m2": -2.91, "asymmetry": 0.42}, "Mo": {"Vzz_1e21_V_per_m2": -2.94, "asymmetry": 0.79, "isotope": "95Mo", "quadrupole_coupling_size_MHz": 1.56, "highest_NQR_line_MHz": 0.428}, "O1": {"Vzz_1e21_V_per_m2": 3.75, "asymmetry": 0.87, "isotope": "17O", "quadrupole_coupling_size_MHz": 2.32, "highest_NQR_line_MHz": 0.626}, "O2": {"Vzz_1e21_V_per_m2": 4.92, "asymmetry": 0.84, "isotope": "17O", "quadrupole_coupling_size_MHz": 3.05, "highest_NQR_line_MHz": 0.826}, "O3": {"Vzz_1e21_V_per_m2": 6.22, "asymmetry": 0.56, "isotope": "17O", "quadrupole_coupling_size_MHz": 3.85, "highest_NQR_line_MHz": 1.1}}}, "ground_state": {"method": "r²SCAN", "program": "dft", "energy_above_hull_meV_per_atom": 110, "magnetic_order": "none"}, "notes_on_the_results": {"notes": ["Where the asymmetry is near 1, Vzz's sign and axis say little."]}, "run_times": {"this_property": ["r²SCAN single point with electric field gradients (18 atoms, 192 k-points): 30 s on 4 vCPUs (AMD EPYC)."]}}